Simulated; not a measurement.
{"formula": "AgMn2S4", "space_group": "P2/m", "property": "plasma frequency and Fermi velocity", "method": {"name": "r²SCAN", "program": "The DFT code and BoltzTraP2 26.3.1", "known_error": "In our tests on 28 metals, its plasma frequencies missed the measured ones by 13% in the median and were mostly too high, most of all in the magnets Fe and FeSn, at 1.7 and 2.6 times the measured."}, "notes": ["BoltzTraP2 interpolated the bands from 2102 irreducible k-points. The sums over the Fermi surface are at 300 K, without spin–orbit coupling. The plasma frequency is Drude's, unscreened. All electrons are taken to have one mean free path λ, which isn't calculated. Correlations that make electrons heavier are left out.", "These are the figures of the magnetic order that is given, and can change much with that order.", "The remaining notes are on the crystal's structure and ground state.", "Without a U, r²SCAN can turn an insulating sulfide or selenide with moments into a metal, as r²SCAN did GaV₄S₈ in our tests, though most such metals had no gap in HSE06 either.", "r²SCAN can give a metal moments that are too large, or that the real one lacks, and can choose the wrong order."], "values": {"plasma_frequency_eV": 2.61, "rms_fermi_velocity_1e5_m_per_s": 4.13, "resistivity_times_mean_free_path_1e-16_ohm_m2": 33.4, "lowest_plasma_frequency_eV": 2.31, "highest_plasma_frequency_eV": 2.79, "resistivity_times_mean_free_path_along_best_axis_1e-16_ohm_m2": 29.3, "resistivity_times_mean_free_path_along_worst_axis_1e-16_ohm_m2": 40.5, "spin_polarisation_of_current_percent": 100}, "structure": {"cell": {"a": 6.068, "b": 3.459, "c": 6.624, "beta": 105.03}, "sites": [["Ag", "1b", 0, 0.5, 0], ["Mn", "1c", 0, 0, 0.5], ["Mn", "1h", 0.5, 0.5, 0.5], ["S", "2m", 0.2666, 0, 0.2928], ["S", "2n", 0.2127, 0.5, 0.7084]], "relaxed_in": "r²SCAN", "starting_structure": "a calculated one from the Alexandria database"}, "ground_state": {"method": "r²SCAN", "program": "dft", "energy_above_hull_meV_per_atom": 17, "magnetic_order": "ferromagnetic"}, "notes_on_the_results": {"notes": ["The plasma frequency is 2.79 eV along b, 2.72 along a and 2.31 normal to the ab plane, with a root mean square of 2.61.", "The resistivity times λ is 29.3 × 10⁻¹⁶ Ω m² along b, 32.3 at 5° from a and 40.5 at 5° from the normal to the ab plane, with a harmonic mean of 33.4.", "The mean plasma frequency is 2.61 eV for the majority spin and 0.00 eV for the minority spin, which add in squares. In these sums the two spins have 0.29 and 0.00 states per eV and atom. With one relaxation time, the current's spin polarisation is 100%, in favour of the majority spin.", "The remaining notes are on the crystal's structure and ground state.", "The crystal lies 17 meV per atom above another structure of this formula, one built by analogy with a form of AgCr₂S₄, in space group Fd-3m."]}, "run_times": {"this_property": ["r²SCAN single point with band energies, 8 runs (7 atoms, 672 k-points, spin-polarised): from 23 s (bands at 700 k-points) to 35 s (bands at 701 k-points) on 16 vCPUs (AMD EPYC), summing to 3.9 min.", "BoltzTraP2, band interpolation and Boltzmann transport, 3 runs (7 atoms): from 4 s (5 bands, 272 irreducible k-points) to 22 s (6 bands, 2,102 irreducible k-points) on 4 vCPUs (AMD EPYC), summing to 31 s.", "Together these used 64 vCPU-minutes."]}}